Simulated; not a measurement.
{"material": "amorphous Si₁O₀.₄₄N₁.₀₄ on SiGe₃", "family": "amorphous insulators on silicon, germanium and other cubic channels", "design": {"channel": "SiGe3", "host": "Si", "guest": null, "share": 0.5, "nitrogen": 0.7}, "what": "one periodic stack of amorphous Si₁O₀.₄₄N₁.₀₄ and SiGe₃(001), with two interfaces", "formula": "Ge64N74O31Si87", "method": "A stack is periodic, with two abrupt interfaces on SiGe₃(001), and has no native oxide, interlayer, hydrogen or fixed charge. The insulator has just enough extra anions to take the electrons of the faces' cut bonds. The channel is an unstrained, ordered cell of eight atoms, and not a random alloy. The insulator was melted and quenched between the faces by the learned potential PET-MAD, with every mass set to 25 u, under restraints that keep the channel whole, its back bonds free of anions, the anions apart and the film unpolarised. Then r²SCAN relaxed it for up to about eight steps at one k-point, with the channel's inner planes held, and lined up the two sides by the potentials at their atoms. The insulator's edges are medians over 5 cells of the glass alone, which PET-MAD quenched and r²SCAN relaxed. They are from PBE0 with 1/ε∞ of exact exchange, in one snapshot of PET-MAD's zero-point and 300 K vibrations. The channel's edges are HSE06's at r²SCAN's lattice, with the valence edge raised as spin–orbit coupling raises r²SCAN's. The code is our DFT code, but for the channel's lattice and spin–orbit shift and the glass's ε∞, which are VASP's.", "check_against_measurements": {"summary": "This method failed its check, against internal photoemission from one group on 12 channels and photoemission from seven groups on silicon. Between channels, a change in the insulator's conduction edge over the channel's valence edge was 0.68 eV off (root mean square), where 0.5 was allowed and predicting no change gives 0.70. A change of insulator was 0.69 eV off for electrons, against 0.64, and 0.87 for holes, against 0.92. Without silica, both were about twice as far off as predicting no change. Against internal photoemission, the conduction edges of insulators other than silica lay 0.5 eV too low on silicon, on average, and 0.5 eV too high on germanium. Barriers for holes were 0.7 eV too high on average, and Al₂O₃'s and HfO₂'s on silicon 0.9 to 2.3 eV too high. Nine of the alloy channels weren't compared, SiGe among them. The channel's gap, which the barrier for electrons subtracts, is unchecked, as are the density, the permittivity and the bonds.", "properties": {}}, "caveats": ["The potential feels no long-range field, and it sets where the ions near the interface end up, and so the interface's dipole. Melting eight pairs again in r²SCAN moved their mean barriers by up to 0.7 eV, and the standard errors leave that out.", "A stack has a gap if r²SCAN gives it over 0.3 eV at its one k-point. The others are averaged in, and the mean is unsound if they are the majority.", "By our own rule, a cell is partly crystallised if its cations' strongest Bragg peak is over half a perfect crystal's. Glassy ones have 0.15 to 0.4 of it, and some lie between.", "The hybrid's gaps of these glasses can miss those of real films by about 2 eV either way. Silica's is 9.9 eV against a measured 8.9 (Afanas'ev and Stesmans, 2000)."], "this_stack": {"electron_barrier_ev": null, "hole_barrier_ev": null, "r2scan_gap_at_one_k_point_ev": 0.026}, "mean_of_all_stacks": {"electron_barrier_ev": null, "hole_barrier_ev": null, "percent_with_a_gap": 10.0}, "partly_crystallised": false, "strongest_bragg_peak_of_the_cations": 0.211, "mean_atom_of_the_channel_faces": {"bonds_to_insulator_anions": 1.812, "bonds_to_insulator_cations": 0.312, "bonds_along_the_face": 0.125, "share_with_under_four_bonds": 0.125}, "largest_force_left_ev_angstrom": 0.134, "quench_ps": 13.8, "structure_from_learned_potential": {"lattice_angstrom": [[11.229, 0.0, 0.0], [0.0, 11.229, 0.0], [0.0, 0.0, 32.96]], "sites_fractional": [["Ge", 0.0615, 0.0477, 0.4262], ["Ge", 0.1994, 0.2359, 0.4247], ["Ge", 0.991, 0.4962, 0.4272], ["Ge", 0.2951, 0.794, 0.4275], ["Ge", 0.4935, 0.0137, 0.423], ["Ge", 0.7144, 0.2159, 0.4263], ["Ge", 0.5329, 0.499, 0.4303], ["Ge", 0.7203, 0.7893, 0.4216], ["Ge", 0.3592, 0.1367, 0.3835], ["Ge", 0.3742, 0.6137, 0.3886], ["Ge", 0.8519, 0.0603, 0.3992], ["Ge", 0.8619, 0.6367, 0.3883], ["Si", 0.1097, 0.3777, 0.3785], ["Si", 0.1485, 0.8939, 0.3823], ["Si", 0.6338, 0.3718, 0.38], ["Si", 0.6024, 0.8893, 0.3742], ["Si", 0.2554, 0.0076, 0.3377], ["Si", 0.247, 0.4992, 0.3423], ["Si", 0.7462, 0.9962, 0.3389], ["Si", 0.7538, 0.5028, 0.3415], ["Ge", 0.9833, 0.2384, 0.343], ["Ge", 0.0058, 0.7568, 0.3455], ["Ge", 0.4992, 0.2532, 0.3412], ["Ge", 0.4887, 0.7413, 0.3407], ["Ge", 0.1264, 0.1236, 0.2981], ["Ge", 0.3736, 0.3764, 0.2981], ["Ge", 0.1264, 0.6236, 0.2981], ["Ge", 0.3736, 0.8764, 0.2981], ["Ge", 0.6264, 0.1236, 0.2981], ["Ge", 0.8736, 0.3764, 0.2981], ["Ge", 0.6264, 0.6236, 0.2981], ["Ge", 0.8736, 0.8764, 0.2981], ["Ge", 0.0014, 0.9986, 0.2546], ["Ge", 0.2486, 0.2514, 0.2546], ["Ge", 0.0014, 0.4986, 0.2546], ["Ge", 0.2486, 0.7514, 0.2546], ["Ge", 0.5014, 0.9986, 0.2546], ["Ge", 0.7486, 0.2514, 0.2546], ["Ge", 0.5014, 0.4986, 0.2546], ["Ge", 0.7486, 0.7514, 0.2546], ["Ge", 0.3736, 0.1236, 0.212], ["Ge", 0.3736, 0.6236, 0.212], ["Ge", 0.8736, 0.1236, 0.212], ["Ge", 0.8736, 0.6236, 0.212], ["Si", 0.1264, 0.3764, 0.212], ["Si", 0.1264, 0.8764, 0.212], ["Si", 0.6264, 0.3764, 0.212], ["Si", 0.6264, 0.8764, 0.212], ["Si", 0.2486, 0.9986, 0.1703], ["Si", 0.2486, 0.4986, 0.1703], ["Si", 0.7486, 0.9986, 0.1703], ["Si", 0.7486, 0.4986, 0.1703], ["Ge", 0.0014, 0.2514, 0.1703], ["Ge", 0.0014, 0.7514, 0.1703], ["Ge", 0.5014, 0.2514, 0.1703], ["Ge", 0.5014, 0.7514, 0.1703], ["Ge", 0.1264, 0.1236, 0.1278], ["Ge", 0.3736, 0.3764, 0.1278], ["Ge", 0.1264, 0.6236, 0.1278], ["Ge", 0.3736, 0.8764, 0.1278], ["Ge", 0.6264, 0.1236, 0.1278], ["Ge", 0.8736, 0.3764, 0.1278], ["Ge", 0.6264, 0.6236, 0.1278], ["Ge", 0.8736, 0.8764, 0.1278], ["Ge", 0.0082, 0.0, 0.0831], ["Ge", 0.2577, 0.2419, 0.0869], ["Ge", 0.0083, 0.4988, 0.0818], ["Ge", 0.2591, 0.7463, 0.0783], ["Ge", 0.5023, 0.0027, 0.085], ["Ge", 0.7481, 0.252, 0.0859], ["Ge", 0.5089, 0.5026, 0.0784], ["Ge", 0.7467, 0.7554, 0.0845], ["Ge", 0.3647, 0.1094, 0.042], ["Ge", 0.3915, 0.6215, 0.027], ["Ge", 0.8771, 0.1333, 0.0447], ["Ge", 0.8923, 0.6606, 0.0409], ["Si", 0.1496, 0.3667, 0.043], ["Si", 0.1489, 0.898, 0.0387], ["Si", 0.6542, 0.3811, 0.0381], ["Si", 0.643, 0.8952, 0.043], ["Si", 0.243, 0.9809, 0.978], ["Si", 0.2892, 0.4344, 0.993], ["Si", 0.793, 0.9857, 0.0016], ["Si", 0.8249, 0.4874, 0.0114], ["Ge", 0.9916, 0.2751, 0.0024], ["Ge", 0.0174, 0.7928, 0.9932], ["Ge", 0.5098, 0.2416, 0.0071], ["Ge", 0.5063, 0.8179, 0.9946], ["Si", 0.8133, 0.0305, 0.554], ["Si", 0.9238, 0.5782, 0.7385], ["Si", 0.1686, 0.5532, 0.6636], ["N", 0.3123, 0.0318, 0.6826], ["N", 0.2635, 0.1078, 0.9474], ["Si", 0.1859, 0.7522, 0.9265], ["Si", 0.3163, 0.7211, 0.6127], ["O", 0.5406, 0.8762, 0.5269], ["N", 0.8512, 0.7944, 0.5014], ["N", 0.8928, 0.3113, 0.6719], ["O", 0.9132, 0.6801, 0.88], ["N", 0.5385, 0.2722, 0.7765], ["N", 0.4412, 0.4122, 0.612], ["Si", 0.9905, 0.0302, 0.6007], ["Si", 0.421, 0.5625, 0.7819], ["O", 0.8909, 0.9353, 0.7555], ["Si", 0.0016, 0.8948, 0.7857], ["Si", 0.4431, 0.1141, 0.6959], ["Si", 0.7689, 0.5515, 0.8099], ["Si", 0.1315, 0.7034, 0.5772], ["Si", 0.3153, 0.4029, 0.7239], ["N", 0.5175, 0.6768, 0.778], ["O", 0.9906, 0.6958, 0.5901], ["Si", 0.5254, 0.3442, 0.5723], ["N", 0.2229, 0.325, 0.4734], ["O", 0.7808, 0.5423, 0.4795], ["Si", 0.6411, 0.9366, 0.7179], ["N", 0.4174, 0.6443, 0.5804], ["N", 0.1545, 0.8994, 0.9419], ["N", 0.3599, 0.8214, 0.7337], ["Si", 0.9961, 0.4408, 0.8561], ["N", 0.3815, 0.7937, 0.651], ["N", 0.2027, 0.6142, 0.5389], ["Si", 0.6137, 0.7674, 0.8047], ["Si", 0.0531, 0.5144, 0.9531], ["N", 0.2385, 0.8173, 0.5834], ["Si", 0.4567, 0.1305, 0.6117], ["N", 0.0854, 0.5392, 0.4728], ["N", 0.5234, 0.1457, 0.9587], ["Si", 0.5418, 0.3486, 0.7302], ["O", 0.1848, 0.6376, 0.704], ["N", 0.6131, 0.4733, 0.5703], ["N", 0.2003, 0.6271, 0.6206], ["N", 0.469, 0.0834, 0.8216], ["Si", 0.0232, 0.1077, 0.8528], ["Si", 0.9032, 0.0416, 0.9403], ["Si", 0.9277, 0.4306, 0.6399], ["N", 0.9706, 0.1939, 0.9498], ["N", 0.4725, 0.2874, 0.5234], ["Si", 0.1649, 0.5362, 0.7879], ["N", 0.1007, 0.5449, 0.8396], ["O", 0.1327, 0.2029, 0.6699], ["N", 0.3881, 0.329, 0.9751], ["N", 0.9802, 0.0502, 0.8072], ["O", 0.4439, 0.4702, 0.8198], ["Si", 0.9124, 0.7682, 0.5536], ["N", 0.9053, 0.9188, 0.5745], ["Si", 0.0388, 0.6921, 0.8521], ["Si", 0.5332, 0.7728, 0.6476], ["Si", 0.8345, 0.769, 0.8493], ["N", 0.8559, 0.1658, 0.7336], ["Si", 0.2231, 0.1111, 0.6468], ["N", 0.6266, 0.859, 0.763], ["N", 0.4316, 0.8793, 0.4493], ["O", 0.3718, 0.4862, 0.5131], ["Si", 0.8514, 0.0725, 0.69], ["N", 0.7538, 0.0525, 0.9552], ["Si", 0.0823, 0.3877, 0.4897], ["O", 0.5583, 0.2159, 0.5912], ["N", 0.2241, 0.9856, 0.5225], ["Si", 0.5088, 0.7995, 0.4871], ["N", 0.5607, 0.8692, 0.8394], ["Si", 0.5609, 0.2576, 0.4819], ["O", 0.8052, 0.03, 0.5043], ["Si", 0.5522, 0.3724, 0.8154], ["N", 0.8145, 0.9227, 0.4308], ["Si", 0.6119, 0.034, 0.9361], ["Si", 0.7566, 0.6764, 0.5013], ["N", 0.7861, 0.6514, 0.5516], ["N", 0.8185, 0.5052, 0.6202], ["N", 0.9478, 0.4401, 0.985], ["O", 0.061, 0.3196, 0.5317], ["O", 0.3321, 0.7338, 0.9216], ["O", 0.8105, 0.6078, 0.7678], ["Si", 0.2592, 0.9646, 0.5711], ["N", 0.1634, 0.0506, 0.8658], ["N", 0.6731, 0.3477, 0.7104], ["O", 0.1883, 0.4578, 0.9569], ["O", 0.1584, 0.8497, 0.6831], ["O", 0.6663, 0.4542, 0.8058], ["Si", 0.508, 0.1663, 0.865], ["N", 0.1245, 0.8276, 0.7616], ["N", 0.704, 0.3074, 0.4746], ["N", 0.8386, 0.3903, 0.543], ["Si", 0.4261, 0.9391, 0.8375], ["N", 0.9179, 0.923, 0.9759], ["N", 0.9455, 0.3674, 0.4618], ["Si", 0.7695, 0.5083, 0.5736], ["N", 0.1877, 0.7767, 0.4678], ["Si", 0.5645, 0.1201, 0.7806], ["Si", 0.3521, 0.6146, 0.5349], ["Si", 0.9902, 0.2893, 0.912], ["Si", 0.2691, 0.7902, 0.775], ["N", 0.7084, 0.0704, 0.8013], ["N", 0.0824, 0.6677, 0.9551], ["N", 0.1521, 0.0384, 0.6059], ["N", 0.9643, 0.0152, 0.8939], ["N", 0.2663, 0.4344, 0.6753], ["N", 0.3284, 0.2074, 0.6252], ["N", 0.4149, 0.2777, 0.7006], ["Si", 0.0895, 0.7505, 0.7132], ["N", 0.617, 0.0722, 0.8852], ["Si", 0.5537, 0.9354, 0.5717], ["N", 0.3719, 0.9531, 0.887], ["Si", 0.8173, 0.4021, 0.4914], ["Si", 0.5145, 0.5475, 0.6036], ["N", 0.0059, 0.3247, 0.6094], ["N", 1.0, 0.4393, 0.9093], ["Si", 0.4114, 0.8631, 0.9267], ["N", 0.5359, 0.0591, 0.733], ["Si", 0.3623, 0.3582, 0.4933], ["N", 0.6408, 0.7342, 0.4689], ["Si", 0.1282, 0.6663, 0.4976], ["O", 0.457, 0.3456, 0.453], ["O", 0.0438, 0.5639, 0.7662], ["O", 0.5223, 0.0983, 0.6546], ["Si", 0.0973, 0.933, 0.8942], ["Si", 0.8747, 0.9265, 0.4787], ["N", 0.5739, 0.8156, 0.6938], ["N", 0.9452, 0.083, 0.6491], ["O", 0.8934, 0.4334, 0.7349], ["Si", 0.9486, 0.2916, 0.5635], ["N", 0.3799, 0.199, 0.8913], ["N", 0.9613, 0.7858, 0.8193], ["O", 0.2207, 0.416, 0.7628], ["O", 0.0353, 0.5018, 0.6627], ["Si", 0.8504, 0.0685, 0.7759], ["O", 0.3242, 0.8713, 0.8116], ["N", 0.7199, 0.6853, 0.831], ["Si", 0.1312, 0.8928, 0.5006], ["O", 0.5624, 0.6296, 0.6408], ["O", 0.584, 0.8426, 0.6079], ["N", 0.7439, 0.9811, 0.6866], ["N", 0.3674, 0.8955, 0.9765], ["O", 0.7833, 0.9009, 0.8592], ["O", 0.5698, 0.2943, 0.856], ["O", 0.6735, 0.0195, 0.5685], ["O", 0.4149, 0.6969, 0.4997], ["N", 0.4176, 0.0094, 0.5828], ["N", 0.952, 0.6986, 0.7097], ["N", 0.5619, 0.8779, 0.9398], ["Si", 0.6685, 0.9817, 0.8459], ["Si", 0.2849, 0.0784, 0.8952], ["Si", 0.387, 0.2044, 0.9442], ["N", 0.1289, 0.7856, 0.8786], ["Si", 0.9998, 0.2287, 0.6506], ["Si", 0.3023, 0.8753, 0.6878], ["O", 0.8712, 0.4742, 0.8351], ["N", 0.4426, 0.4721, 0.7394], ["N", 0.282, 0.6344, 0.7859], ["N", 0.0223, 0.9662, 0.4726], ["Si", 0.5083, 0.7805, 0.7391], ["N", 0.0578, 0.7761, 0.5275], ["Si", 0.3598, 0.3409, 0.6487], ["N", 0.9148, 0.1398, 0.568], ["N", 0.579, 0.1337, 0.45], ["N", 0.0035, 0.2637, 0.8617], ["Si", 0.817, 0.3214, 0.7163]]}, "structure_after_r2scan": {"lattice_angstrom": [[11.229, 0.0, 0.0], [0.0, 11.229, 0.0], [0.0, 0.0, 32.96]], "sites_fractional": [["Ge", 0.0545, 0.0374, 0.4271], ["Ge", 0.1923, 0.2239, 0.4245], ["Ge", 0.9834, 0.483, 0.4271], ["Ge", 0.2881, 0.7854, 0.4277], ["Ge", 0.4882, 0.0018, 0.4229], ["Ge", 0.7087, 0.2019, 0.428], ["Ge", 0.5262, 0.4892, 0.4296], ["Ge", 0.714, 0.7751, 0.4208], ["Ge", 0.3548, 0.1279, 0.3848], ["Ge", 0.3708, 0.6087, 0.3879], ["Ge", 0.8439, 0.0466, 0.4003], ["Ge", 0.8578, 0.6278, 0.3889], ["Si", 0.1068, 0.3712, 0.3795], ["Si", 0.1424, 0.8862, 0.3823], ["Si", 0.6344, 0.3619, 0.3802], ["Si", 0.5992, 0.8822, 0.3744], ["Si", 0.2508, 0.0022, 0.338], ["Si", 0.2421, 0.4931, 0.3423], ["Si", 0.7422, 0.9917, 0.3388], ["Si", 0.7505, 0.4972, 0.3415], ["Ge", 0.9843, 0.2373, 0.3414], ["Ge", 0.0015, 0.7513, 0.3455], ["Ge", 0.4942, 0.2485, 0.342], ["Ge", 0.4854, 0.7381, 0.3402], ["Ge", 0.1264, 0.1236, 0.2981], ["Ge", 0.3736, 0.3764, 0.2981], ["Ge", 0.1264, 0.6236, 0.2981], ["Ge", 0.3736, 0.8764, 0.2981], ["Ge", 0.6264, 0.1236, 0.2981], ["Ge", 0.8736, 0.3764, 0.2981], ["Ge", 0.6264, 0.6236, 0.2981], ["Ge", 0.8736, 0.8764, 0.2981], ["Ge", 0.0014, 0.9986, 0.2546], ["Ge", 0.2486, 0.2514, 0.2546], ["Ge", 0.0014, 0.4986, 0.2546], ["Ge", 0.2486, 0.7514, 0.2546], ["Ge", 0.5014, 0.9986, 0.2546], ["Ge", 0.7486, 0.2514, 0.2546], ["Ge", 0.5014, 0.4986, 0.2546], ["Ge", 0.7486, 0.7514, 0.2546], ["Ge", 0.3736, 0.1236, 0.212], ["Ge", 0.3736, 0.6236, 0.212], ["Ge", 0.8736, 0.1236, 0.212], ["Ge", 0.8736, 0.6236, 0.212], ["Si", 0.1264, 0.3764, 0.212], ["Si", 0.1264, 0.8764, 0.212], ["Si", 0.6264, 0.3764, 0.212], ["Si", 0.6264, 0.8764, 0.212], ["Si", 0.2486, 0.9986, 0.1703], ["Si", 0.2486, 0.4986, 0.1703], ["Si", 0.7486, 0.9986, 0.1703], ["Si", 0.7486, 0.4986, 0.1703], ["Ge", 0.0014, 0.2514, 0.1703], ["Ge", 0.0014, 0.7514, 0.1703], ["Ge", 0.5014, 0.2514, 0.1703], ["Ge", 0.5014, 0.7514, 0.1703], ["Ge", 0.1264, 0.1236, 0.1278], ["Ge", 0.3736, 0.3764, 0.1278], ["Ge", 0.1264, 0.6236, 0.1278], ["Ge", 0.3736, 0.8764, 0.1278], ["Ge", 0.6264, 0.1236, 0.1278], ["Ge", 0.8736, 0.3764, 0.1278], ["Ge", 0.6264, 0.6236, 0.1278], ["Ge", 0.8736, 0.8764, 0.1278], ["Ge", 0.0051, 0.9993, 0.084], ["Ge", 0.2575, 0.2409, 0.087], ["Ge", 0.0067, 0.4974, 0.0821], ["Ge", 0.2574, 0.7453, 0.0784], ["Ge", 0.5007, 0.002, 0.0857], ["Ge", 0.7472, 0.2519, 0.0863], ["Ge", 0.5051, 0.5011, 0.0789], ["Ge", 0.7482, 0.7511, 0.0851], ["Ge", 0.3604, 0.1042, 0.042], ["Ge", 0.3828, 0.6139, 0.0265], ["Ge", 0.868, 0.1247, 0.0453], ["Ge", 0.8898, 0.6548, 0.0403], ["Si", 0.1409, 0.3611, 0.0436], ["Si", 0.1391, 0.8915, 0.0393], ["Si", 0.6441, 0.3745, 0.0382], ["Si", 0.6342, 0.8856, 0.0442], ["Si", 0.2298, 0.9697, 0.979], ["Si", 0.277, 0.4255, 0.9928], ["Si", 0.7795, 0.9781, 0.0025], ["Si", 0.8179, 0.4807, 0.0132], ["Ge", 0.9823, 0.263, 0.0026], ["Ge", 0.01, 0.7893, 0.9921], ["Ge", 0.5003, 0.2344, 0.0066], ["Ge", 0.494, 0.8113, 0.9957], ["Si", 0.8006, 0.0144, 0.5539], ["Si", 0.9064, 0.56, 0.7386], ["Si", 0.1529, 0.5363, 0.663], ["N", 0.2962, 0.0145, 0.6827], ["N", 0.2507, 0.0948, 0.9482], ["Si", 0.1726, 0.7388, 0.9264], ["Si", 0.3039, 0.7028, 0.6122], ["O", 0.5325, 0.8583, 0.5273], ["N", 0.8394, 0.7811, 0.5019], ["N", 0.8785, 0.2956, 0.672], ["O", 0.8966, 0.6671, 0.8805], ["N", 0.5214, 0.2562, 0.7765], ["N", 0.4267, 0.3959, 0.612], ["Si", 0.9765, 0.0138, 0.6002], ["Si", 0.4029, 0.5459, 0.7817], ["O", 0.8731, 0.9188, 0.756], ["Si", 0.9848, 0.8794, 0.7855], ["Si", 0.4264, 0.097, 0.6958], ["Si", 0.7508, 0.5372, 0.8104], ["Si", 0.1177, 0.6866, 0.5761], ["Si", 0.2982, 0.3865, 0.7234], ["N", 0.4993, 0.6605, 0.7787], ["O", 0.9776, 0.6783, 0.5897], ["Si", 0.512, 0.3275, 0.5723], ["N", 0.2146, 0.3087, 0.4743], ["O", 0.7739, 0.5281, 0.4791], ["Si", 0.6231, 0.9204, 0.718], ["N", 0.4058, 0.6278, 0.5805], ["N", 0.1386, 0.8852, 0.9431], ["N", 0.343, 0.8039, 0.7337], ["Si", 0.9783, 0.4289, 0.8566], ["N", 0.3659, 0.7752, 0.6512], ["N", 0.194, 0.5999, 0.5389], ["Si", 0.5955, 0.7521, 0.8048], ["Si", 0.0407, 0.5021, 0.9532], ["N", 0.2244, 0.8016, 0.5839], ["Si", 0.4429, 0.1149, 0.6116], ["N", 0.0771, 0.5226, 0.4732], ["N", 0.5106, 0.136, 0.9592], ["Si", 0.5228, 0.3309, 0.7297], ["O", 0.1666, 0.6195, 0.7039], ["N", 0.6017, 0.4553, 0.5712], ["N", 0.1859, 0.6114, 0.6202], ["N", 0.4517, 0.0681, 0.8219], ["Si", 0.0064, 0.094, 0.8528], ["Si", 0.8894, 0.0324, 0.9409], ["Si", 0.9147, 0.4129, 0.6393], ["N", 0.9563, 0.1827, 0.9505], ["N", 0.4617, 0.2724, 0.5233], ["Si", 0.1479, 0.5196, 0.7877], ["N", 0.0827, 0.5319, 0.8398], ["O", 0.1169, 0.1849, 0.6702], ["N", 0.3749, 0.3181, 0.9758], ["N", 0.9624, 0.0349, 0.8076], ["O", 0.4255, 0.4535, 0.8198], ["Si", 0.8991, 0.7521, 0.5536], ["N", 0.8928, 0.9026, 0.5745], ["Si", 0.0221, 0.6791, 0.8522], ["Si", 0.5184, 0.7555, 0.6477], ["Si", 0.8173, 0.7543, 0.8494], ["N", 0.8382, 0.1492, 0.733], ["Si", 0.2084, 0.0946, 0.6469], ["N", 0.6097, 0.8415, 0.7631], ["N", 0.4241, 0.8678, 0.4499], ["O", 0.364, 0.4727, 0.5124], ["Si", 0.8332, 0.0572, 0.6889], ["N", 0.7395, 0.0421, 0.956], ["Si", 0.0734, 0.3707, 0.4894], ["O", 0.5453, 0.2002, 0.5917], ["N", 0.2133, 0.9649, 0.5234], ["Si", 0.5, 0.7856, 0.4866], ["N", 0.5431, 0.8534, 0.8401], ["Si", 0.5512, 0.2444, 0.4818], ["O", 0.7936, 0.0154, 0.5044], ["Si", 0.5348, 0.3573, 0.8149], ["N", 0.8069, 0.91, 0.4311], ["Si", 0.598, 0.0237, 0.9363], ["Si", 0.7475, 0.6608, 0.5007], ["N", 0.7747, 0.6349, 0.5512], ["N", 0.8037, 0.4885, 0.6201], ["N", 0.9367, 0.4271, 0.9867], ["O", 0.0511, 0.3039, 0.5318], ["O", 0.3185, 0.7221, 0.9228], ["O", 0.7962, 0.5929, 0.7686], ["Si", 0.2474, 0.9494, 0.5722], ["N", 0.1465, 0.0379, 0.8673], ["N", 0.6549, 0.329, 0.7102], ["O", 0.1756, 0.4443, 0.9567], ["O", 0.1424, 0.8327, 0.6832], ["O", 0.6485, 0.4401, 0.8056], ["Si", 0.4924, 0.1522, 0.8646], ["N", 0.107, 0.8104, 0.7618], ["N", 0.6941, 0.2956, 0.4757], ["N", 0.8298, 0.3765, 0.5431], ["Si", 0.4089, 0.9236, 0.8375], ["N", 0.9074, 0.9188, 0.9782], ["N", 0.9366, 0.3528, 0.4619], ["Si", 0.7568, 0.492, 0.5726], ["N", 0.1795, 0.7626, 0.4681], ["Si", 0.5476, 0.1042, 0.7804], ["Si", 0.3434, 0.5999, 0.5343], ["Si", 0.9761, 0.2767, 0.9121], ["Si", 0.2527, 0.7737, 0.7748], ["N", 0.6911, 0.0544, 0.8016], ["N", 0.0717, 0.6546, 0.9559], ["N", 0.1384, 0.0207, 0.6061], ["N", 0.9482, 0.0024, 0.8947], ["N", 0.2496, 0.4176, 0.6749], ["N", 0.3133, 0.1907, 0.625], ["N", 0.3968, 0.2608, 0.7009], ["Si", 0.0742, 0.7342, 0.7129], ["N", 0.601, 0.0583, 0.8853], ["Si", 0.5416, 0.9189, 0.5718], ["N", 0.3554, 0.9391, 0.8874], ["Si", 0.8094, 0.3881, 0.4913], ["Si", 0.5022, 0.5303, 0.6038], ["N", 0.992, 0.3074, 0.6094], ["N", 0.9854, 0.4266, 0.91], ["Si", 0.3976, 0.8512, 0.9272], ["N", 0.5191, 0.043, 0.7332], ["Si", 0.3535, 0.3446, 0.493], ["N", 0.6315, 0.7183, 0.4684], ["Si", 0.1199, 0.6494, 0.497], ["O", 0.4496, 0.335, 0.4529], ["O", 0.0259, 0.5441, 0.7663], ["O", 0.5065, 0.0831, 0.6549], ["Si", 0.0803, 0.919, 0.8949], ["Si", 0.8641, 0.9129, 0.4788], ["N", 0.5573, 0.7988, 0.6941], ["N", 0.9291, 0.0662, 0.6487], ["O", 0.8726, 0.4171, 0.7345], ["Si", 0.9375, 0.2752, 0.5628], ["N", 0.3656, 0.1851, 0.8919], ["N", 0.9444, 0.7729, 0.8199], ["O", 0.2041, 0.399, 0.7628], ["O", 0.0181, 0.4882, 0.6623], ["Si", 0.8327, 0.0525, 0.7755], ["O", 0.3068, 0.8547, 0.812], ["N", 0.7022, 0.6705, 0.8318], ["Si", 0.1188, 0.8746, 0.5004], ["O", 0.5471, 0.6117, 0.6416], ["O", 0.5699, 0.8257, 0.6083], ["N", 0.7281, 0.9635, 0.6874], ["N", 0.3534, 0.8835, 0.9776], ["O", 0.7654, 0.8852, 0.8605], ["O", 0.5543, 0.2802, 0.8557], ["O", 0.6614, 0.0036, 0.5691], ["O", 0.4052, 0.6841, 0.4997], ["N", 0.4047, 0.9927, 0.5832], ["N", 0.9361, 0.6806, 0.7096], ["N", 0.5472, 0.869, 0.9413], ["Si", 0.6516, 0.9663, 0.8459], ["Si", 0.2698, 0.0654, 0.8955], ["Si", 0.3729, 0.1928, 0.9445], ["N", 0.1121, 0.7722, 0.8794], ["Si", 0.985, 0.2108, 0.6504], ["Si", 0.2867, 0.8579, 0.6875], ["O", 0.8514, 0.46, 0.8367], ["N", 0.4252, 0.4556, 0.7393], ["N", 0.2642, 0.6182, 0.7861], ["N", 0.0125, 0.9532, 0.4736], ["Si", 0.4915, 0.7631, 0.7392], ["N", 0.0462, 0.7579, 0.5272], ["Si", 0.3436, 0.3247, 0.6481], ["N", 0.902, 0.1238, 0.568], ["N", 0.5727, 0.1203, 0.4513], ["N", 0.9864, 0.2505, 0.8621], ["Si", 0.7987, 0.3039, 0.7156]]}, "definitions": "The barrier for holes is the channel's valence edge less the insulator's, and that for electrons is the insulator's conduction edge less the channel's. By our own rule, the glass's valence edge passes over one filled level for every 20 anions, which in oxides usually puts it 0.2 to 0.7 eV under the highest, and with nitrogen can put it further. Its conduction edge passes over up to as many empty levels that are spread over fewer than ten atoms.", "notes_on_the_results": {"why_null": "Most of this design's stacks have no gap, so charge can cross their interfaces and pin the line-up. The mean barriers are left null, as are those of each stack with no gap."}, "run_times": ["r²SCAN and HSE06 on the channel's crystal in our DFT code (8 atoms): 227 s on 16 vCPUs (AMD EPYC).", "melt, quench and vibrations of the glass with PET-MAD, 6 runs (129 atoms): 2,822 to 3,154 s each on 4 vCPUs (AMD EPYC).", "r²SCAN relaxation of the glass in our DFT code, 5 runs (129 atoms): 83 to 142 s each on 16 vCPUs (AMD EPYC, Intel Xeon).", "levels of the glass in our DFT code, once with HSE06 and twice with dielectric-dependent PBE0, 5 runs (129 atoms): 141 to 441 s each on 16 vCPUs (AMD EPYC, Intel Xeon).", "r²SCAN relaxation of the glass in our DFT code, with no result: 363 s on 16 vCPUs (Intel Xeon).", "melt and quench of the insulator on the channel with PET-MAD, 10 runs (256 atoms): 1,129 to 1,578 s each on 16 vCPUs (AMD EPYC, Intel Xeon).", "r²SCAN relaxation of the stack in our DFT code, 10 runs (256 atoms): 159 to 475 s each on 16 vCPUs (AMD EPYC, Intel Xeon)."]}